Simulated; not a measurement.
{"material": "amorphous InGaZnO₄", "defect": "Os in place of In", "method": "These results are calculated by density functional theory, in the hybrid HSE06 unless a key names another functional. The film is modelled by 6 periodic cells, with no surface, which were chosen from 8 for a low energy and a wide gap. First the learned potential PET-MAD-S 1.6 quenched them from the melt at about 60 K/ps, with springs to keep hot anions from pairing. r²SCAN then aged each by keeping whichever of over 100 local disturbances lowered it, and r²SCAN+rVV10 relaxed it to zero stress. Plain r²SCAN then relaxed its atoms once more. Each site is a random In atom of a cell. The film only relaxes about the defect, and isn't melted or annealed with it, so an impurity that was there during growth may be bonded otherwise. Our plane-wave PAW DFT code relaxed each charge at fixed volume and spin, first in r²SCAN (500 eV) from distorted starts and from the neighbouring charges' structures, and then in HSE06 (450 eV) from the best of those, at the k-point (¼, ¼, ¼), with Γ too for the band edges. Spin–orbit coupling and zero-point motion are left out. Charged cells have Kumagai and Oba's correction, and vertical levels that of Gake et al., both in our own code, with the film's dielectric constants from perturbation theory in r²SCAN, at Γ in one to three of its cells.", "known_error": "In our tests, mostly on vacancies, H and main-group guests in oxides and nitrides, a site's thermodynamic level in HSE06 moved by 0.05 eV in VASP at the same structures (root mean square), by 0.2 in a cell four times as large, and by 0.2 with 60% more starts, which moved a mean of six sites by 0.1. Most hardly moved, and a few by 1 eV or more. Those starts moved HSE06's vertical levels by 0.4 eV, and formation energies in both HSE06 and r²SCAN by 0.2, apart from two sites in Si₃N₄. Where we compared them, HSE06's gaps of such cells lay from about 1.5 eV under measured ones (SiO₂ and AlN) to about 1 over (Nb₂O₅), so whether a level near an edge is in a real film's gap isn't settled.", "check_against_measurements": "In HSE06, eleven vertical levels in amorphous oxides were 0.9 eV from measured absorption, photoemission and detrapping energies (root mean square), which misses our bar of 0.6, though an absorption also has the attraction that these leave out. The error in a change was 1.2 eV, against 2.1 for predicting none. HSE06's thermodynamic levels in two silicate glasses failed against redox potentials in melts: under 80% of pairs were in order, and changes were worse than predicting none. A melt compensates each charge and these cells don't, and the errors follow the defect's charge, by about 1 eV for each unit.", "definitions": "A level is the Fermi level at which two relaxed charges are equal in energy, whatever barrier lies between them. A vertical level keeps the atoms of its first charge, and has no attraction between electron and hole. Each method's edges are its own highest filled and lowest empty levels of the same cell with nothing added. They can be tail states, and they and the film's own traps can lie on the miscoordinated atoms that a fast quench leaves. U is the level at which a charge gains an electron less that at which it loses one. It is given only at sites where every carrier is on or beside the defect, and the spin on the Os changes in both steps with no bond between anions made or broken, so its mean needn't be the difference of the mean levels. A carrier counts as spread if under about half of it lies in a sphere of 15 atoms' volume. So small a cell can't hold a shallow, hydrogen-like state. A state with no unpaired electron is spin-restricted. Each method has its own state of each charge, which is the lowest that it found, except that one with a spread carrier has to be 0.7 eV lower to count, and one with a carrier trapped elsewhere 0.5 eV. Charges that weren't tried can be lower, as the film itself can trap further carriers. A bond is any contact within 0.45 Å of the covalent radii's sum that no third atom bridges at over 80°. Formation energies have the Fermi level at the method's own valence edge, and exchange atoms with hcp Os and tetragonal In. They leave out what the glass itself gained, where undoing the defect shows a gain. If the Os held all the change, its formal valence would be the charge plus 3. An atom's spin or share is that in its Voronoi cell.", "charges_tried": ["+3", "+2", "+1", "0", "−1"], "site": "6 of 6", "place_angstrom": [6.59, 5.05, 0.94], "bonds_of_the_In_that_was_there_in_r2scan": "O at 2.04, O at 2.09, O at 2.10, O at 2.11, O at 2.26 Å", "the_host_cells_atoms_by_number_of_bonds_in_r2scan": {"Ga": {"4": 10, "5": 4, "6": 1}, "In": {"5": 8, "6": 7}, "O": {"3": 29, "4": 31}, "Zn": {"3": 1, "4": 10, "5": 4}}, "structure_before_relaxing_made_from_the_r2scan_host": {"lattice_angstrom": [[10.852, 0.009, 0.116], [0.005, 11.096, 0.023], [0.115, 0.02, 10.898]], "positions_angstrom": {"Ga1": [1.98, 8.16, 0.97], "Ga2": [5.51, 4.21, 3.62], "Ga3": [10.78, 1.68, 2.45], "Ga4": [3.16, 4.22, 8.77], "Ga5": [2.85, 0.72, 4.8], "Ga6": [7.01, 8.14, 6.9], "Ga7": [9.15, 3.21, 10.74], "Ga8": [-0.01, 5.17, 2.72], "Ga9": [3.76, 7.09, 9.47], "Ga10": [5.55, 5.18, 7.57], "Ga11": [4.86, 7.73, 2.02], "Ga12": [4.9, 6.99, 5.09], "Ga13": [1.64, 10.48, 9.37], "Ga14": [3.97, 1.52, 7.95], "Ga15": [0.06, 2.41, 5.04], "In16": [0.74, 5.44, 10.12], "In17": [9.33, 0.13, 10.84], "In18": [3.83, 9.48, 6.91], "In19": [6.89, 8.58, 10.39], "In20": [1.81, 6.89, 6.87], "In21": [9.7, 8.4, 8.48], "In22": [9.42, 7.43, 0.89], "In23": [0.25, 2.29, 8.01], "In24": [10.63, 9.72, 3.07], "In25": [7.03, 9.74, 2.78], "In26": [8.84, 0.07, 5.67], "In27": [7.78, 1.88, 2.81], "In28": [2.65, 11.22, 1.82], "In29": [6.36, 1.34, 10.68], "O30": [7.24, 0.03, 4.24], "O31": [2.4, 2.44, 8.46], "O32": [6.36, 2.83, 1.26], "O33": [9.89, 6.07, 4.13], "O34": [5.69, 9.21, 1.35], "O35": [6.45, 10.56, 9.72], "O36": [4.61, 5.48, 9.2], "O37": [4.25, 0.77, 0.54], "O38": [7.52, 0.29, 1.38], "O39": [4.84, 8.38, 10.06], "O40": [3.23, 7.75, 5.34], "O41": [2.32, 6.85, 10.66], "O42": [8.4, 1.73, 9.76], "O43": [2.53, 4.11, 10.57], "O44": [-0.14, 0.96, 6.41], "O45": [4.26, 1.05, 6.19], "O46": [8.71, 8.5, 2.8], "O47": [10.74, 3.49, 9.83], "O48": [7.59, 7.55, 8.59], "O49": [2.96, 8.03, 8.11], "O50": [9.97, 6.67, 9.68], "O51": [7.92, 4.44, 10.33], "O52": [2.38, 10.36, 5.8], "O53": [7.41, 1.24, 6.77], "O54": [4.79, 6.08, 1.21], "O55": [9.07, 9.21, 10.45], "O56": [1.63, 5.49, 5.31], "O57": [1.62, 2.02, 1.53], "O58": [10.26, 9.62, 5.09], "O59": [10.41, 0.04, 1.59], "O60": [4.02, 0.57, 3.37], "O61": [1.85, 5.41, 2.53], "O62": [0.33, 8.14, 1.71], "O63": [2.05, 2.44, 4.96], "O64": [2.31, 9.88, 11.06], "O65": [9.35, 2.55, 1.52], "O66": [4.03, 3.65, 2.54], "O67": [5.84, 9.59, 6.77], "O68": [3.09, 8.12, 2.42], "O69": [3.36, 10.88, 8.65], "O70": [6.24, 2.58, 4.07], "O71": [5.53, 6.85, 6.8], "O72": [7.85, 7.39, 5.49], "O73": [10.42, 3.55, 6.54], "O74": [10.58, 7.14, 6.85], "O75": [5.79, 7.75, 3.66], "O76": [4.19, 3.95, 7.16], "O77": [1.3, 11.23, 3.43], "O78": [8.48, 9.68, 7.24], "O79": [10.24, 5.44, 1.14], "O80": [9.61, 1.44, 4.08], "O81": [7.25, 4.56, 7.67], "O82": [7.41, 6.98, 0.69], "O83": [0.5, 0.83, 9.68], "O84": [4.46, 5.23, 4.71], "O85": [0.61, 9.52, 8.22], "O86": [7.01, 5.08, 3.0], "O87": [1.76, 5.32, 8.25], "O88": [5.48, 2.07, 8.86], "O89": [0.21, 3.41, 3.37], "Zn90": [6.93, 10.81, 7.91], "Zn91": [4.45, 10.25, 10.31], "Zn92": [3.23, 5.01, 1.14], "Zn93": [7.74, 6.73, 3.68], "Zn94": [10.51, 5.32, 5.87], "Zn95": [1.59, 2.38, 10.54], "Zn96": [7.19, 2.69, 8.01], "Zn97": [9.67, 7.8, 5.23], "Zn98": [2.2, 3.36, 3.05], "Zn99": [2.99, 4.13, 5.66], "Zn100": [5.96, 1.13, 5.34], "Zn101": [0.63, 10.22, 6.4], "Zn102": [4.82, 1.91, 2.2], "Zn103": [8.26, 5.74, 8.96], "Zn104": [2.43, 6.71, 3.83], "Os105": [6.59, 5.05, 0.94]}}, "gap_in_hse06_ev": 2.77, "gap_in_r2scan_ev": 1.54, "levels": [{"charges": "+3/+2", "above_valence_edge_in_hse06_ev": 1.42, "below_conduction_edge_in_hse06_ev": 1.35, "above_valence_edge_in_r2scan_ev": 0.74}, {"charges": "+2/+1", "above_valence_edge_in_hse06_ev": 2.74, "below_conduction_edge_in_hse06_ev": 0.02, "above_valence_edge_in_r2scan_ev": 2.02}, {"charges": "+1/0", "above_valence_edge_in_hse06_ev": 3.11, "below_conduction_edge_in_hse06_ev": -0.34, "above_valence_edge_in_r2scan_ev": 2.05, "notes_on_hse06": ["Here it lies above the conduction edge, so charge 0 is at best metastable."]}, {"charges": "0/−1", "above_valence_edge_in_hse06_ev": null, "below_conduction_edge_in_hse06_ev": null, "notes_on_hse06": ["Here there is no value, as a carrier is spread over the cell at charge −1."]}], "vertical_levels": [{"from_charge": "+3", "to_charge": "+2", "above_valence_edge_in_hse06_ev": 2.41, "below_conduction_edge_in_hse06_ev": 0.36}, {"from_charge": "+2", "to_charge": "+3", "above_valence_edge_in_hse06_ev": 0.52, "below_conduction_edge_in_hse06_ev": 2.25}, {"from_charge": "+1", "to_charge": "+2", "above_valence_edge_in_hse06_ev": 1.96, "below_conduction_edge_in_hse06_ev": 0.81}, {"from_charge": "0", "to_charge": "+1", "above_valence_edge_in_hse06_ev": 1.09, "below_conduction_edge_in_hse06_ev": 1.68}], "u_by_charge_in_hse06_ev": {"+2": 1.33, "+1": 0.37}, "states_in_hse06": [{"charge": "+3", "unpaired_electrons": 2, "carriers": "on or beside the defect", "lowest_of_the_charges_tried_at_fermi_levels": "below 1.42 eV", "formation_energy_in_r2scan_ev": -0.84, "correction_included_in_hse06_ev": 1.05, "bonds_of_the_added_Os": "O at 1.75, O at 1.89, O at 1.89, O at 1.95, O at 2.00, O at 2.13 Å", "atoms_with_most_spin": [{"atom": "Os105", "spin": 1.25}, {"atom": "O32", "spin": 0.23, "from_the_added_atom_angstrom": 1.8, "bonds": "Os at 1.75, In at 2.43 Å"}, {"atom": "O51", "spin": 0.13, "from_the_added_atom_angstrom": 1.9, "bonds": "Ga at 1.84, Os at 1.95, Zn at 2.00 Å"}, {"atom": "O54", "spin": 0.13, "from_the_added_atom_angstrom": 1.9, "bonds": "Os at 1.89, Ga at 1.96, Zn at 2.00 Å"}], "other_minima": [{"uncorrected_energy_over_this_in_hse06_ev": 0.14, "unpaired_electrons": 2}], "unpaired_electrons_tried_in_either_method": [0, 2], "starts": {"HSE06": 2, "r²SCAN": 11}, "largest_force_ev_per_angstrom": 0.028, "relaxed_positions_of_atoms_that_moved_over_0.15_angstrom": {"Ga1": [1.9, 8.26, 0.79], "Ga2": [5.5, 4.19, 3.41], "Ga4": [3.0, 4.18, 8.76], "Ga5": [3.12, 0.84, 4.99], "Ga7": [9.11, 3.3, 10.9], "Ga8": [0.06, 5.05, 2.78], "Ga9": [3.96, 7.12, 9.74], "Ga10": [5.73, 5.31, 7.82], "Ga11": [4.78, 8.17, 1.86], "Ga13": [1.56, 10.39, 9.09], "In16": [0.71, 5.34, 10.24], "In17": [9.39, 0.19, 10.62], "In18": [3.86, 9.29, 6.84], "In19": [6.91, 8.83, 10.46], "In20": [1.72, 6.93, 7.12], "In24": [10.35, 9.66, 2.88], "In25": [7.02, 9.17, 3.52], "In26": [9.01, 0.07, 5.73], "In27": [7.97, 1.6, 2.9], "In28": [2.58, 10.97, 1.83], "In29": [6.15, 1.51, 10.51], "O30": [7.38, -0.05, 4.28], "O32": [5.61, 3.75, 0.38], "O33": [9.83, 5.84, 4.2], "O34": [6.2, 9.31, 1.6], "O35": [6.29, 10.65, 9.62], "O36": [5.32, 5.82, 9.63], "O37": [3.96, 0.88, 0.31], "O38": [6.58, 1.18, 1.5], "O39": [4.77, 8.5, 10.62], "O40": [3.18, 7.63, 5.48], "O41": [2.42, 6.77, 10.75], "O42": [8.28, 1.85, 9.91], "O43": [2.72, 4.14, 10.59], "O44": [0.05, 0.87, 6.42], "O45": [4.48, 1.31, 6.16], "O46": [8.71, 8.14, 2.69], "O47": [10.55, 3.56, 9.79], "O49": [3.29, 7.8, 8.19], "O51": [7.96, 4.71, 10.64], "O52": [2.59, 10.36, 5.67], "O54": [4.74, 6.29, 1.32], "O56": [1.64, 5.44, 5.57], "O57": [1.56, 1.85, 1.41], "O58": [10.26, 9.5, 4.96], "O59": [9.49, 0.14, 1.76], "O60": [3.77, 0.69, 3.31], "O61": [1.81, 5.71, 2.59], "O62": [0.23, 8.31, 1.41], "O64": [2.17, 9.91, 10.76], "O65": [9.34, 2.69, 1.68], "O66": [4.04, 3.54, 2.42], "O68": [3.07, 8.83, 2.1], "O69": [3.33, 10.82, 8.43], "O70": [6.36, 2.64, 3.91], "O71": [5.72, 6.77, 6.7], "O72": [7.72, 7.72, 5.11], "O74": [10.45, 7.02, 6.87], "O75": [5.4, 7.81, 3.65], "O76": [4.18, 4.37, 7.4], "O77": [0.92, 11.13, 3.07], "O80": [9.67, 1.49, 4.21], "O81": [7.39, 4.58, 7.84], "O82": [7.26, 6.95, 0.45], "O83": [0.26, 0.57, 9.4], "O84": [4.52, 5.11, 4.64], "O85": [0.81, 9.19, 7.9], "O86": [6.83, 5.14, 2.45], "O87": [1.63, 5.3, 8.38], "O88": [5.47, 2.17, 8.71], "O89": [0.43, 3.32, 3.37], "Zn91": [4.26, 10.32, 10.16], "Zn92": [3.14, 5.09, 1.3], "Zn93": [8.03, 6.36, 3.5], "Zn94": [10.53, 5.2, 6.04], "Zn95": [2.67, 2.2, 10.72], "Zn96": [7.35, 2.7, 8.01], "Zn98": [2.33, 2.91, 3.01], "Zn100": [6.22, 1.33, 5.35], "Zn101": [0.78, 10.14, 6.09], "Zn102": [4.97, 1.72, 2.3], "Zn104": [2.3, 6.58, 4.13], "Os105": [6.22, 5.38, 0.56]}}, {"charge": "+2", "unpaired_electrons": 3, "carriers": "on or beside the defect", "lowest_of_the_charges_tried_at_fermi_levels": "above 1.42 eV and below 2.74 eV", "formation_energy_in_r2scan_ev": -0.1, "correction_included_in_hse06_ev": 0.41, "bonds_of_the_added_Os": "O at 1.84, O at 1.94, O at 1.96, O at 1.97, O at 2.02, O at 2.13 Å", "atoms_with_most_spin": [{"atom": "Os105", "spin": 1.93}, {"atom": "O32", "spin": 0.44, "from_the_added_atom_angstrom": 1.8, "bonds": "Os at 1.84, In at 2.22 Å"}, {"atom": "O82", "spin": 0.14, "from_the_added_atom_angstrom": 2.0, "bonds": "Os at 1.96, In at 2.08, In at 2.11 Å"}, {"atom": "O51", "spin": 0.14, "from_the_added_atom_angstrom": 1.9, "bonds": "Ga at 1.82, Os at 1.94, Zn at 1.98 Å"}], "other_minima": [{"uncorrected_energy_over_this_in_hse06_ev": 0.21, "unpaired_electrons": 1}], "unpaired_electrons_tried_in_either_method": [1, 3], "starts": {"HSE06": 2, "r²SCAN": 13}, "largest_force_ev_per_angstrom": 0.022, "relaxed_positions_of_atoms_that_moved_over_0.15_angstrom": {"Ga1": [1.88, 8.25, 0.79], "Ga2": [5.52, 4.19, 3.38], "Ga4": [3.01, 4.18, 8.76], "Ga5": [3.12, 0.82, 4.97], "Ga7": [9.14, 3.33, 10.9], "Ga9": [3.97, 7.12, 9.75], "Ga10": [5.72, 5.31, 7.81], "Ga11": [4.76, 8.11, 1.87], "Ga12": [4.85, 6.84, 5.1], "Ga13": [1.56, 10.4, 9.11], "In17": [9.36, 0.21, 10.61], "In18": [3.85, 9.28, 6.86], "In19": [6.9, 8.88, 10.54], "In20": [1.73, 6.9, 7.1], "In22": [9.34, 7.34, 0.79], "In24": [10.35, 9.65, 2.88], "In25": [6.99, 9.19, 3.52], "In26": [9.0, 0.07, 5.73], "In27": [7.96, 1.6, 2.89], "In28": [2.59, 10.95, 1.84], "In29": [6.16, 1.67, 10.54], "O30": [7.37, -0.05, 4.29], "O32": [5.54, 3.66, 0.44], "O33": [9.81, 5.86, 4.19], "O34": [6.11, 9.34, 1.65], "O35": [6.33, 10.71, 9.69], "O36": [5.31, 5.8, 9.61], "O37": [3.94, 0.91, 0.33], "O38": [6.57, 1.13, 1.51], "O39": [4.77, 8.53, 10.57], "O40": [3.16, 7.62, 5.46], "O42": [8.3, 1.89, 9.9], "O43": [2.69, 4.15, 10.59], "O44": [0.04, 0.88, 6.43], "O45": [4.46, 1.32, 6.15], "O46": [8.7, 8.18, 2.7], "O47": [10.59, 3.56, 9.81], "O49": [3.3, 7.77, 8.18], "O51": [7.95, 4.68, 10.58], "O52": [2.58, 10.36, 5.69], "O54": [4.69, 6.29, 1.29], "O56": [1.64, 5.42, 5.54], "O57": [1.55, 1.87, 1.44], "O58": [10.26, 9.51, 4.96], "O59": [9.5, 0.14, 1.75], "O60": [3.82, 0.62, 3.31], "O61": [1.81, 5.67, 2.56], "O62": [0.21, 8.26, 1.42], "O64": [2.14, 9.93, 10.79], "O65": [9.34, 2.68, 1.67], "O68": [3.05, 8.8, 2.11], "O69": [3.33, 10.82, 8.45], "O70": [6.38, 2.65, 3.92], "O71": [5.71, 6.79, 6.71], "O72": [7.71, 7.74, 5.12], "O75": [5.4, 7.79, 3.66], "O76": [4.17, 4.37, 7.38], "O77": [0.93, 11.11, 3.07], "O81": [7.39, 4.59, 7.79], "O82": [7.27, 7.03, 0.48], "O83": [0.26, 0.59, 9.4], "O84": [4.54, 5.09, 4.64], "O85": [0.81, 9.21, 7.92], "O86": [6.84, 5.15, 2.44], "O87": [1.61, 5.27, 8.36], "O88": [5.48, 2.16, 8.68], "O89": [0.39, 3.33, 3.39], "Zn91": [4.31, 10.37, 10.17], "Zn92": [3.2, 5.04, 1.31], "Zn93": [8.0, 6.39, 3.48], "Zn94": [10.53, 5.2, 6.01], "Zn95": [2.65, 2.22, 10.74], "Zn96": [7.36, 2.72, 7.99], "Zn98": [2.27, 2.95, 3.03], "Zn100": [6.21, 1.34, 5.35], "Zn101": [0.77, 10.15, 6.11], "Zn102": [4.95, 1.73, 2.27], "Zn104": [2.3, 6.57, 4.1], "Os105": [6.24, 5.36, 0.52]}}, {"charge": "+1", "unpaired_electrons": 2, "carriers": "on or beside the defect", "lowest_of_the_charges_tried_at_fermi_levels": "above 2.74 eV", "formation_energy_in_r2scan_ev": 1.92, "correction_included_in_hse06_ev": 0.06, "bonds_of_the_added_Os": "O at 1.86, O at 1.99, O at 2.02, O at 2.04, O at 2.11, O at 2.17 Å", "atoms_with_most_spin": [{"atom": "Os105", "spin": 1.36}, {"atom": "O32", "spin": 0.34, "from_the_added_atom_angstrom": 1.9, "bonds": "Os at 1.86, In at 2.15 Å"}, {"atom": "O82", "spin": 0.12, "from_the_added_atom_angstrom": 2.0, "bonds": "Os at 1.99, In at 2.06, In at 2.10 Å"}], "other_minima": [{"uncorrected_energy_over_this_in_hse06_ev": 0.35, "unpaired_electrons": 4}, {"uncorrected_energy_over_this_in_hse06_ev": 0.39, "unpaired_electrons": 0}], "unpaired_electrons_tried_in_either_method": [0, 2, 4], "starts": {"HSE06": 4, "r²SCAN": 21}, "largest_force_ev_per_angstrom": 0.029, "relaxed_positions_of_atoms_that_moved_over_0.15_angstrom": {"Ga1": [1.87, 8.26, 0.77], "Ga2": [5.54, 4.21, 3.37], "Ga5": [3.12, 0.81, 4.94], "Ga7": [9.17, 3.34, 10.9], "Ga9": [3.96, 7.12, 9.76], "Ga10": [5.7, 5.32, 7.77], "Ga11": [4.74, 8.1, 1.89], "Ga12": [4.82, 6.85, 5.09], "Ga13": [1.56, 10.39, 9.1], "In17": [9.36, 0.19, 10.59], "In18": [3.85, 9.27, 6.86], "In19": [6.89, 8.86, 10.54], "In20": [1.73, 6.89, 7.09], "In22": [9.32, 7.31, 0.78], "In24": [10.34, 9.63, 2.86], "In25": [6.98, 9.18, 3.5], "In26": [9.0, 0.06, 5.72], "In27": [7.94, 1.61, 2.88], "In28": [2.59, 10.96, 1.82], "In29": [6.2, 1.72, 10.53], "O30": [7.36, -0.05, 4.28], "O32": [5.49, 3.61, 0.42], "O33": [9.82, 5.86, 4.18], "O34": [6.08, 9.32, 1.64], "O35": [6.37, 10.73, 9.7], "O36": [5.24, 5.77, 9.54], "O37": [3.93, 0.91, 0.32], "O38": [6.56, 1.1, 1.5], "O39": [4.76, 8.57, 10.5], "O40": [3.13, 7.61, 5.45], "O42": [8.33, 1.87, 9.88], "O43": [2.69, 4.16, 10.59], "O44": [0.04, 0.87, 6.42], "O45": [4.45, 1.31, 6.13], "O46": [8.69, 8.17, 2.7], "O49": [3.28, 7.77, 8.16], "O51": [7.96, 4.59, 10.49], "O52": [2.59, 10.35, 5.68], "O54": [4.62, 6.35, 1.27], "O56": [1.63, 5.39, 5.53], "O57": [1.55, 1.87, 1.44], "O58": [10.26, 9.5, 4.95], "O59": [9.5, 0.12, 1.73], "O60": [3.82, 0.63, 3.29], "O61": [1.8, 5.65, 2.55], "O62": [0.2, 8.23, 1.43], "O64": [2.11, 9.94, 10.79], "O65": [9.34, 2.66, 1.67], "O68": [3.03, 8.81, 2.09], "O69": [3.33, 10.83, 8.44], "O70": [6.38, 2.65, 3.92], "O71": [5.67, 6.82, 6.69], "O72": [7.7, 7.74, 5.12], "O74": [10.48, 7.02, 6.83], "O75": [5.36, 7.85, 3.69], "O76": [4.17, 4.34, 7.35], "O77": [0.93, 11.1, 3.06], "O82": [7.27, 7.01, 0.44], "O83": [0.26, 0.58, 9.38], "O84": [4.53, 5.1, 4.64], "O85": [0.8, 9.21, 7.9], "O86": [6.86, 5.14, 2.48], "O87": [1.62, 5.25, 8.34], "O88": [5.51, 2.12, 8.64], "O89": [0.38, 3.33, 3.4], "Zn91": [4.35, 10.41, 10.15], "Zn92": [3.24, 5.02, 1.31], "Zn93": [8.0, 6.36, 3.46], "Zn94": [10.52, 5.19, 6.01], "Zn95": [2.65, 2.23, 10.74], "Zn96": [7.36, 2.74, 7.96], "Zn98": [2.26, 2.95, 3.03], "Zn100": [6.21, 1.33, 5.34], "Zn101": [0.77, 10.14, 6.1], "Zn102": [4.93, 1.75, 2.22], "Zn104": [2.29, 6.54, 4.08], "Os105": [6.2, 5.34, 0.48]}}, {"charge": "0", "unpaired_electrons": 3, "carriers": "on or beside the defect", "formation_energy_in_r2scan_ev": 3.97, "bonds_of_the_added_Os": "O at 1.93, O at 1.93, O at 1.95, O at 2.00 Å", "atoms_with_most_spin": [{"atom": "Os105", "spin": 2.29}, {"atom": "O82", "spin": 0.18, "from_the_added_atom_angstrom": 1.9, "bonds": "Os at 1.93, In at 2.15, In at 2.19 Å"}, {"atom": "O86", "spin": 0.16, "from_the_added_atom_angstrom": 2.0, "bonds": "Ga at 1.83, Zn at 1.95, Os at 1.95 Å"}, {"atom": "O51", "spin": 0.15, "from_the_added_atom_angstrom": 1.9, "bonds": "Ga at 1.84, Os at 1.93, Zn at 1.94 Å"}], "other_minima": [{"uncorrected_energy_over_this_in_hse06_ev": 0.26, "unpaired_electrons": 3, "carriers": "some away from the defect"}, {"uncorrected_energy_over_this_in_hse06_ev": 0.63, "unpaired_electrons": 5, "carriers": "some away from the defect"}], "unpaired_electrons_tried_in_either_method": [1, 3, 5], "starts": {"HSE06": 3, "r²SCAN": 17}, "largest_force_ev_per_angstrom": 0.025, "relaxed_positions_of_atoms_that_moved_over_0.15_angstrom": {"Ga1": [2.0, 8.35, 0.87], "Ga3": [10.86, 1.54, 2.47], "Ga8": [-0.11, 5.05, 2.71], "Ga9": [3.68, 7.2, 9.38], "Ga11": [4.67, 8.1, 2.31], "Ga14": [3.99, 1.68, 7.94], "In18": [3.87, 9.68, 6.96], "In24": [10.8, 9.65, 3.1], "In28": [2.77, 11.14, 1.85], "O32": [6.52, 2.94, 1.26], "O34": [5.89, 9.07, 1.38], "O37": [4.39, 0.77, 0.61], "O40": [3.09, 7.61, 5.13], "O49": [2.99, 8.1, 7.95], "O51": [7.89, 4.32, 10.22], "O54": [4.02, 6.44, 2.28], "O56": [1.66, 5.32, 5.37], "O59": [10.31, -0.07, 1.66], "O61": [1.7, 5.2, 2.47], "O64": [2.24, 10.03, 10.9], "O68": [3.06, 9.04, 2.21], "O75": [5.72, 8.01, 3.87], "O76": [4.19, 3.85, 7.28], "O82": [7.41, 6.7, 0.57], "O84": [4.59, 5.13, 4.92], "O86": [6.76, 5.31, 2.88], "Zn93": [7.57, 6.89, 3.68], "Zn104": [2.55, 6.31, 3.76], "Os105": [6.99, 4.86, 0.99]}}, {"charge": "−1", "unpaired_electrons": 4, "carriers": "some spread over the cell", "bonds_of_the_added_Os": "O at 1.93, O at 1.93, O at 1.95, O at 2.00 Å", "atoms_with_most_spin": [{"atom": "Os105", "spin": 2.29}, {"atom": "O82", "spin": 0.19, "from_the_added_atom_angstrom": 1.9, "bonds": "Os at 1.93, In at 2.15, In at 2.19 Å"}, {"atom": "O86", "spin": 0.17, "from_the_added_atom_angstrom": 2.0, "bonds": "Ga at 1.83, Zn at 1.95, Os at 1.95 Å"}, {"atom": "O32", "spin": 0.16, "from_the_added_atom_angstrom": 2.0, "bonds": "Os at 2.00, Zn at 2.14, In at 2.21, In at 2.34 Å"}], "other_minima": [{"uncorrected_energy_over_this_in_hse06_ev": 0.02, "unpaired_electrons": 2}, {"uncorrected_energy_over_this_in_hse06_ev": 0.26, "unpaired_electrons": 2}], "unpaired_electrons_tried_in_either_method": [0, 2, 4], "starts": {"HSE06": 5, "r²SCAN": 17}, "largest_force_ev_per_angstrom": 0.029, "relaxed_positions_of_atoms_that_moved_over_0.15_angstrom": {"Ga1": [2.0, 8.35, 0.87], "Ga3": [10.85, 1.54, 2.47], "Ga8": [-0.12, 5.04, 2.71], "Ga9": [3.69, 7.19, 9.38], "Ga11": [4.67, 8.11, 2.32], "Ga14": [4.0, 1.68, 7.95], "In18": [3.86, 9.68, 6.95], "In24": [10.82, 9.65, 3.1], "In25": [7.19, 9.81, 2.74], "O32": [6.52, 2.94, 1.26], "O34": [5.89, 9.08, 1.39], "O37": [4.39, 0.77, 0.61], "O40": [3.08, 7.62, 5.14], "O49": [2.99, 8.1, 7.95], "O54": [4.01, 6.45, 2.28], "O56": [1.65, 5.33, 5.37], "O59": [10.31, -0.07, 1.67], "O61": [1.7, 5.21, 2.47], "O64": [2.24, 10.02, 10.9], "O68": [3.06, 9.04, 2.22], "O75": [5.72, 8.01, 3.88], "O76": [4.19, 3.85, 7.28], "O82": [7.4, 6.71, 0.59], "O84": [4.56, 5.14, 4.91], "O86": [6.74, 5.31, 2.89], "O87": [1.8, 5.47, 8.3], "Zn93": [7.55, 6.9, 3.68], "Zn104": [2.54, 6.32, 3.76], "Os105": [6.98, 4.87, 1.0]}}]}